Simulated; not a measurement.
{"material": "Ti₅Si₃ on diamond(001)", "family": "contacts to diamond", "design": {"semiconductor": "diamond", "face": "(001)", "contact": "Ti5Si3", "termination": null}, "name": "Ti₅Si₃ on diamond(001)", "semiconductor": "diamond", "semiconductor_face": "(001)", "contact": "Ti5Si3", "contact_structure": "Mn₅Si₃ type", "contact_space_group": "P6_3/mcm", "spin": "none, so any magnetic order is left out", "terminating_element": null, "segregated_element": null, "method": "Periodic cells of alternating semiconductor and contact, each with two interfaces and its own orientation of the contact, which takes the strain. The learned potential PET-MAD chose each cell's endings and arrangement. Our DFT code then relaxed all but the semiconductor's middle in r²SCAN (PAW, 480 eV). A barrier joins r²SCAN's Fermi level to the bulk's HSE06 band edges through the electrostatic potential in that middle, with spin–orbit coupling in the valence edge. It and the interface energy are means of the cell's two interfaces. The interface energy is against the bulk semiconductor and the strained contact, whose strain energy is the learned potential's, at the chemical potentials given, which are in the middle of any range that is left free, and against the pure element for any added atoms. That with no reservoir has each cell at the potentials that favour it least, of those that the two crystals allow. A relaxation has settled once its forces are under 0.12 eV/Å and the next step promises under 0.03 eV, or once they are under 0.35 eV/Å and two steps have gained under 0.03 eV.", "check_against_measurements": {"summary": "This method failed its comparison with measurements on such contacts. Against published hole barriers of 38 contacts on bare or terminated diamond, it was 0.62 eV off (root mean square), and 0.31 eV too high on average. The difference between two contacts or terminations was 0.66 eV off, which ties with the 0.67 eV of predicting none. Compounds and interface energies are unchecked. That comparison came before terminated faces were made to keep their order, and a rerun of most of those cases was no better. The calculated gap is 5.30 eV, against a measured 5.47 (as quoted by Baumann and Nemanich, Journal of Applied Physics 83, 2072, 1998). So these values are this method's, and aren't known to be a real contact's.", "properties": {}}, "notes": ["with one cell, the barrier is that of the arrangement found, and another search could give a different one", "every interface is clean and at 0 K; the search lets the outer 3 to 4 Å of each crystal mix, which for a reactive metal can take up most or all of the contact, as that may be only 11 Å thick", "the search is short and can miss the lowest arrangement, and the barriers have no image lowering or band bending", "the k-mesh is shifted to leave out the zone's centre, so states at a band's very edge aren't sampled; a negative barrier means that the Fermi level lies in the band, and its size is rough", "VASP supplied the band edges' small steps from the k-mesh to the true extrema, and the spin–orbit shift"], "electron_barrier_eV": 3.85, "hole_barrier_eV": 1.45, "hse06_band_gap_eV": 5.3, "interface_energy_J_per_m2": 3.56, "interface_energy_with_no_reservoir_J_per_m2": 3.79, "values_are": "means over the cells", "cells_without_a_result": 0, "barrier_standard_error_eV": 0.14, "barrier_standard_error_is": "from the 0.14 eV by which such a contact's cells usually scatter", "chemical_potentials_against_the_elements_eV": {"C": 0.0, "Ti": -0.65, "Si": -1.08}, "cells": [{"contact_face": "(10-10)", "contact_strains_percent": [1.5, -1.5], "area_angstrom2": 38.0, "formula": "C120Si14Ti25", "electron_barrier_eV": 3.85, "hole_barrier_eV": 1.45, "interface_energy_J_per_m2": 3.56, "k_mesh": [6, 4, 1], "largest_force_eV_per_angstrom": 0.308, "relaxation_settled": true, "thickest_mixed_layer_angstrom": 0.0, "contact_atoms": 39, "contact_atoms_over_3.6_angstrom_from_the_semiconductors": 26, "structure_from_the_learned_potential": {"lattice_angstrom": [[5.035, 0.0, 0.0], [0.0, 7.553, 0.0], [-1.258, -0.843, 33.613]], "species": ["Ti", "Ti", "Si", "Si", "Ti", "Ti", "Si", "Ti", "Ti", "Si", "C", "C", "C", "C", "C", "C", "C", "C", "C", "C", "C", "C", "C", "C", "C", "C", "C", "C", "C", "C", "C", "C", "C", "C", "C", "C", "C", "C", "C", "C", "C", "C", "C", "C", "C", "C", "C", "C", "C", "C", "C", "C", "C", "C", "C", "C", "C", "C", "C", "C", "C", "C", "C", "C", "C", "C", "C", "C", "C", "C", "C", "C", "C", "C", "C", "C", "C", "C", "C", "C", "C", "C", "C", "C", "C", "C", "C", "C", "C", "C", "C", "C", "C", "C", "C", "C", "C", "C", "C", "C", "C", "C", "C", "C", "C", "C", "C", "C", "C", "C", "C", "C", "C", "C", "C", "C", "C", "C", "C", "C", "C", "C", "C", "C", "C", "C", "C", "C", "C", "C", "Ti", "Ti", "Ti", "Ti", "Ti", "Si", "Si", "Si", "Si", "Ti", "Ti", "Ti", "Ti", "Si", "Si", "Ti", "Ti", "Ti", "Ti", "Ti", "Ti", "Si", "Si", "Si", "Si", "Ti", "Ti", "Ti", "Ti"], "cartesian_positions_angstrom": [[3.777, 5.68, -11.768], [1.256, 1.87, -11.748], [1.261, 4.522, -11.669], [3.777, 3.025, -11.647], [1.26, 6.479, -10.106], [3.778, 1.126, -9.993], [3.778, 6.259, -9.393], [2.519, 3.832, -9.385], [5.034, 3.836, -9.386], [1.261, 1.282, -9.346], [3.78, 2.382, -8.044], [1.252, 5.405, -7.996], [1.262, 2.511, -8.003], [3.772, 0.115, -7.998], [3.774, 5.078, -7.97], [1.255, 7.216, -7.963], [2.529, 2.523, -7.164], [5.034, 2.519, -7.163], [5.023, 5.083, -7.134], [2.521, 5.086, -7.132], [5.019, 7.52, -7.132], [2.526, 7.52, -7.131], [5.037, 3.789, -6.25], [2.514, 3.784, -6.246], [0.015, 1.251, -6.238], [2.501, 1.256, -6.243], [5.002, 6.306, -6.182], [2.544, 6.31, -6.173], [1.255, 3.774, -5.356], [3.772, 1.255, -5.351], [3.778, 3.786, -5.352], [1.252, 6.297, -5.324], [1.26, 1.264, -5.345], [3.776, 6.299, -5.299], [3.778, 2.52, -4.457], [1.261, 2.522, -4.452], [1.253, 5.034, -4.448], [1.259, 7.558, -4.446], [3.781, 5.036, -4.444], [3.775, 0.006, -4.435], [2.518, 0.0, -3.561], [2.518, 2.518, -3.561], [2.518, 5.036, -3.561], [0.0, 0.0, -3.561], [0.0, 2.518, -3.561], [0.0, 5.036, -3.561], [2.518, 1.259, -2.67], [2.518, 3.777, -2.67], [2.518, 6.294, -2.67], [0.0, 1.259, -2.67], [0.0, 3.777, -2.67], [5.036, 6.294, -2.67], [3.777, 6.294, -1.78], [3.777, 1.259, -1.78], [3.777, 3.777, -1.78], [1.259, 6.294, -1.78], [1.259, 1.259, -1.78], [1.259, 3.777, -1.78], [3.777, 7.553, -0.89], [3.777, 2.518, -0.89], [3.777, 5.036, -0.89], [1.259, 7.553, -0.89], [1.259, 2.518, -0.89], [1.259, 5.036, -0.89], [0.0, 5.036, 0.0], [0.0, 0.0, 0.0], [0.0, 2.518, 0.0], [2.518, 5.036, 0.0], [2.518, 0.0, 0.0], [2.518, 2.518, 0.0], [0.0, 6.294, 0.89], [0.0, 1.259, 0.89], [0.0, 3.777, 0.89], [2.518, 6.294, 0.89], [2.518, 1.259, 0.89], [2.518, 3.777, 0.89], [1.259, 3.777, 1.78], [1.259, 6.294, 1.78], [1.259, 1.259, 1.78], [3.777, 3.777, 1.78], [3.777, 6.294, 1.78], [3.777, 1.259, 1.78], [1.259, 5.036, 2.67], [1.259, 7.553, 2.67], [1.259, 2.518, 2.67], [3.777, 5.036, 2.67], [3.777, 7.553, 2.67], [3.777, 2.518, 2.67], [2.518, 2.518, 3.561], [2.518, 5.036, 3.561], [2.518, 0.0, 3.561], [5.036, 2.518, 3.561], [5.036, 5.036, 3.561], [5.036, 0.0, 3.561], [5.034, 1.246, 4.434], [2.522, 1.248, 4.437], [0.006, 3.785, 4.435], [2.524, 3.785, 4.435], [-0.002, 6.295, 4.469], [2.52, 6.301, 4.473], [1.257, 1.25, 5.314], [3.787, 3.783, 5.322], [1.258, 3.781, 5.321], [3.782, 1.249, 5.317], [1.255, 6.302, 5.379], [3.782, 6.301, 5.373], [1.264, 2.503, 6.149], [3.794, 2.509, 6.143], [1.256, 5.028, 6.269], [3.785, 0.02, 6.263], [1.249, 0.026, 6.277], [3.783, 5.031, 6.265], [2.531, 2.496, 6.988], [5.04, 2.508, 7.009], [2.522, 5.008, 7.147], [2.522, 0.045, 7.153], [0.002, 5.009, 7.194], [5.032, 0.055, 7.193], [2.516, 3.644, 7.923], [5.038, 3.664, 7.986], [2.521, 1.361, 8.019], [5.045, 1.363, 8.054], [2.512, 6.349, 8.08], [5.033, 6.345, 8.11], [1.251, 3.32, 8.79], [3.786, 3.328, 8.788], [1.276, 1.719, 8.862], [3.77, 1.728, 8.854], [3.769, 6.352, 8.961], [1.258, 6.353, 8.965], [2.518, 4.826, 9.624], [2.521, 0.296, 10.228], [5.035, 5.878, 10.6], [1.257, 2.835, 10.954], [3.776, 2.838, 10.954], [5.032, 0.642, 11.616], [2.512, 5.004, 11.93], [2.518, 1.389, 12.831], [5.036, 4.357, 12.887], [1.241, 6.693, 13.347], [3.791, 6.691, 13.348], [5.035, 1.948, 13.873], [2.516, 3.704, 14.054], [2.516, 5.855, 15.48], [5.035, 7.503, 15.474], [2.517, 0.987, 15.423], [5.032, 4.805, 15.458], [2.514, 3.86, 17.092], [5.032, 2.008, 17.026], [3.775, 6.704, 17.613], [1.258, 6.703, 17.613], [5.034, 4.417, 17.994], [2.517, 1.433, 17.98], [2.519, 5.232, 19.366], [5.034, 0.63, 19.363], [3.772, 2.925, 19.752], [1.26, 2.925, 19.752], [2.514, 0.114, 20.317], [5.036, 5.747, 20.315]]}, "structure_relaxed_in_r2scan": {"lattice_angstrom": [[5.035, 0.0, 0.0], [0.0, 7.553, 0.0], [-1.262, -0.866, 33.622]], "species": ["Ti", "Ti", "Si", "Si", "Ti", "Ti", "Si", "Ti", "Ti", "Si", "C", "C", "C", "C", "C", "C", "C", "C", "C", "C", "C", "C", "C", "C", "C", "C", "C", "C", "C", "C", "C", "C", "C", "C", "C", "C", "C", "C", "C", "C", "C", "C", "C", "C", "C", "C", "C", "C", "C", "C", "C", "C", "C", "C", "C", "C", "C", "C", "C", "C", "C", "C", "C", "C", "C", "C", "C", "C", "C", "C", "C", "C", "C", "C", "C", "C", "C", "C", "C", "C", "C", "C", "C", "C", "C", "C", "C", "C", "C", "C", "C", "C", "C", "C", "C", "C", "C", "C", "C", "C", "C", "C", "C", "C", "C", "C", "C", "C", "C", "C", "C", "C", "C", "C", "C", "C", "C", "C", "C", "C", "C", "C", "C", "C", "C", "C", "C", "C", "C", "C", "Ti", "Ti", "Ti", "Ti", "Ti", "Si", "Si", "Si", "Si", "Ti", "Ti", "Ti", "Ti", "Si", "Si", "Ti", "Ti", "Ti", "Ti", "Ti", "Ti", "Si", "Si", "Si", "Si", "Ti", "Ti", "Ti", "Ti"], "cartesian_positions_angstrom": [[3.777, 5.638, -11.767], [1.258, 1.86, -11.723], [1.259, 4.489, -11.704], [3.776, 2.994, -11.678], [1.259, 6.482, -10.189], [3.776, 1.069, -10.051], [3.777, 6.263, -9.408], [2.525, 3.823, -9.409], [5.028, 3.822, -9.409], [1.259, 1.226, -9.323], [3.778, 2.432, -8.053], [1.259, 5.433, -8.019], [1.26, 2.513, -8.015], [3.776, 0.073, -7.993], [3.775, 5.062, -7.974], [1.258, 7.178, -7.967], [2.524, 2.517, -7.17], [5.033, 2.514, -7.168], [5.031, 5.085, -7.143], [2.52, 5.088, -7.14], [5.024, 7.508, -7.135], [2.526, 7.509, -7.135], [5.043, 3.789, -6.255], [2.511, 3.789, -6.255], [0.014, 1.243, -6.25], [2.504, 1.247, -6.253], [5.007, 6.297, -6.184], [2.545, 6.301, -6.182], [1.259, 3.77, -5.359], [3.776, 1.249, -5.364], [3.776, 3.784, -5.362], [1.258, 6.298, -5.323], [1.259, 1.258, -5.356], [3.776, 6.297, -5.304], [3.777, 2.515, -4.464], [1.26, 2.514, -4.455], [1.259, 5.029, -4.452], [1.259, 7.562, -4.445], [3.776, 5.032, -4.443], [3.776, 0.007, -4.437], [2.518, 0.0, -3.561], [2.518, 2.518, -3.561], [2.518, 5.036, -3.561], [0.0, 0.0, -3.561], [0.0, 2.518, -3.561], [0.0, 5.036, -3.561], [2.518, 1.259, -2.67], [2.518, 3.777, -2.67], [2.518, 6.294, -2.67], [0.0, 1.259, -2.67], [0.0, 3.777, -2.67], [5.036, 6.294, -2.67], [3.777, 6.294, -1.78], [3.777, 1.259, -1.78], [3.777, 3.777, -1.78], [1.259, 6.294, -1.78], [1.259, 1.259, -1.78], [1.259, 3.777, -1.78], [3.777, 7.553, -0.89], [3.777, 2.518, -0.89], [3.777, 5.036, -0.89], [1.259, 7.553, -0.89], [1.259, 2.518, -0.89], [1.259, 5.036, -0.89], [0.0, 5.036, 0.0], [0.0, 0.0, 0.0], [0.0, 2.518, 0.0], [2.518, 5.036, 0.0], [2.518, 0.0, 0.0], [2.518, 2.518, 0.0], [0.0, 6.294, 0.89], [0.0, 1.259, 0.89], [0.0, 3.777, 0.89], [2.518, 6.294, 0.89], [2.518, 1.259, 0.89], [2.518, 3.777, 0.89], [1.259, 3.777, 1.78], [1.259, 6.294, 1.78], [1.259, 1.259, 1.78], [3.777, 3.777, 1.78], [3.777, 6.294, 1.78], [3.777, 1.259, 1.78], [1.259, 5.036, 2.67], [1.259, 7.553, 2.67], [1.259, 2.518, 2.67], [3.777, 5.036, 2.67], [3.777, 7.553, 2.67], [3.777, 2.518, 2.67], [2.518, 2.518, 3.561], [2.518, 5.036, 3.561], [2.518, 0.0, 3.561], [5.036, 2.518, 3.561], [5.036, 5.036, 3.561], [5.036, 0.0, 3.561], [5.032, 1.245, 4.437], [2.521, 1.248, 4.441], [-0.002, 3.787, 4.442], [2.521, 3.789, 4.444], [-0.0, 6.299, 4.474], [2.519, 6.294, 4.476], [1.254, 1.25, 5.316], [3.781, 3.787, 5.328], [1.255, 3.787, 5.32], [3.782, 1.244, 5.322], [1.256, 6.291, 5.378], [3.781, 6.299, 5.38], [1.25, 2.513, 6.16], [3.782, 2.508, 6.163], [1.25, 5.024, 6.278], [3.782, 0.018, 6.28], [1.254, 0.016, 6.27], [3.785, 5.03, 6.276], [2.515, 2.497, 6.986], [5.035, 2.506, 7.026], [2.519, 5.012, 7.148], [2.514, 0.042, 7.169], [-0.002, 5.018, 7.208], [5.04, 0.043, 7.203], [2.513, 3.644, 7.932], [5.032, 3.668, 8.006], [2.517, 1.363, 8.001], [5.035, 1.352, 8.06], [2.516, 6.338, 8.075], [5.033, 6.34, 8.126], [1.248, 3.304, 8.813], [3.781, 3.305, 8.813], [1.276, 1.718, 8.861], [3.758, 1.719, 8.86], [3.768, 6.355, 8.982], [1.262, 6.356, 8.982], [2.514, 4.825, 9.641], [2.516, 0.274, 10.24], [5.033, 5.833, 10.631], [1.254, 2.825, 11.003], [3.774, 2.826, 11.005], [5.032, 0.619, 11.661], [2.513, 4.972, 11.951], [2.515, 1.348, 12.848], [5.033, 4.318, 12.896], [1.239, 6.657, 13.359], [3.79, 6.657, 13.359], [5.032, 1.936, 13.938], [2.515, 3.667, 14.058], [2.514, 5.81, 15.492], [5.032, 7.453, 15.496], [2.514, 0.936, 15.452], [5.032, 4.76, 15.479], [2.514, 3.792, 17.098], [5.032, 1.93, 17.074], [3.773, 6.638, 17.634], [1.255, 6.638, 17.635], [5.031, 4.346, 18.009], [2.514, 1.369, 18.008], [2.515, 5.164, 19.382], [5.032, 0.563, 19.398], [3.77, 2.861, 19.764], [1.258, 2.861, 19.764], [2.514, 0.035, 20.365], [5.032, 5.688, 20.326]]}}], "notes_on_the_results": {"notes": ["the search could add or remove atoms at the chemical potentials given, as if from a reservoir, and the interface energy includes what that gained; had the two crystals been their only source, with pure elements left over, the same cells would give 3.79 J/m², or less if those elements reacted in turn"]}, "run_times": ["structure search with the learned potential PET-MAD (159 atoms): 1,012 s on 16 vCPUs (AMD EPYC).", "r²SCAN relaxation in our DFT code (159 atoms): 266 s on 16 vCPUs (AMD EPYC).", "r²SCAN single point in our DFT code (159 atoms): 548 s on 16 vCPUs (AMD EPYC)."]}